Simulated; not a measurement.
{"material": "BaSnO₃/KTaO₃ on NdScO₃(001)", "family": "junctions of perovskite oxides", "design": {"substrate": "NdScO3", "face": "001", "first": "BaSnO3", "second": "KTaO3"}, "junction": "BaSnO₃/KTaO₃ on NdScO₃(001)", "structure": "perovskite", "substrate": "NdScO₃", "face": "(001)", "method": {"program": "dft", "version": "0.2.0 for most permittivities and relaxations of superlattices", "settings": "PAW at 520 eV. Each layer is relaxed in r²SCAN as a strained bulk crystal. Its band edges are those of a dielectric-dependent hybrid, which is PBE0 with its share of exact exchange set once to the inverse of the layer's electronic permittivity in r²SCAN. r²SCAN adds the shifts from a finer k-mesh and from spin–orbit coupling. The potentials at the atoms of an r²SCAN superlattice line up the two layers, whose middles are held while the interfaces relax, and the barriers are the mean of its two interfaces'."}, "check_against_measurements": {"summary": "The barrier for holes was compared with five measured junctions (Schafranek et al., 2011; Treske et al., 2015; Baniecki et al., 2017; Kim et al., 2019; Hoffmann et al., 2026), which are too few for a verdict. Two of the five are photoemission values that their authors think 0.3 and 0.4 eV too small, and two more junctions were left out since laboratories disagree. Its mean error was 0.58 eV in a value, more than the measured values' mean size of 0.34 eV, and 0.43 eV in a change between two junctions, which beats predicting no change (0.73 eV) only through one of the five. Two barriers calculated as 1.1 eV were measured as 0.16 and 0.30 eV, and one calculated as −0.54 eV as 0.15 eV. HSE06, which hadn't been chosen beforehand, did better on the same five, with 0.37 eV in a value and 0.16 eV in a change. The barrier for electrons did worse than predicting no change, with a mean error of 1.2 eV on six junctions, whose values were derived from valence offsets and gaps, or from tunnelling fits that their authors call underestimates (Kim et al., 2017 and 2019; Cho et al., 2021). Alloys and the gaps are unchecked.", "properties": {"barrier for holes": {"bar": "missed, with too few cases, an error in a change of 0.43 eV, against a bar of 0.35 and 0.73 for predicting no change, and an error in a value of 0.58 eV, against a bar of 0.17", "least_change_taken_as_resolved": "0.75 eV"}}, "failed": {"barrier for electrons": "an error in a change of 0.83 eV, against a bar of 0.13 and 0.27 for predicting no change"}}, "warnings": "An alloy is one small ordered cell, the interfaces are undoped, and the atoms don't vibrate. Whether a layer could be grown, or would relax its strain, separate or take another structure, is untested. Each bulk layer keeps a centre of inversion, so a ferroelectric is calculated unpolarised. The superlattice's free planes can polarise. In five junctions with a titanate, barring their moves in the plane changed the r²SCAN line-up by up to 0.05 eV. Relaxed in the DFT code's r²SCAN, eleven alloys' lattice constants lay from 0.1% below to 0.8% above the interpolated ones, so an alloy's strains can be out by that much. Two B cations in equal amounts are in rock-salt order, whose gap may be far from a random alloy's. The layers share an AO plane at one interface and a BO₂ plane at the other, and the barriers are the mean of the two. Those planes leave no charge even where the cations' valences differ, so any electron gas is left out.", "definitions": "The barrier for electrons is the second layer's conduction edge less the first's, and that for holes is the first's valence edge less the second's. Of the four methods, the last is the result, and the only one that the check against measurements speaks of. The substrate only sets the lattice in the plane. Strain is positive under tension, against a lattice that in an alloy is interpolated linearly between calculated ones.", "barriers_from_the_first_layer_into_the_second_eV": {"r²SCAN": {"electrons": 0.523, "holes": -0.041}, "HSE06": {"electrons": 0.659, "holes": -0.184}, "dielectric-dependent hybrid": {"electrons": 0.603, "holes": -0.37}, "that hybrid with spin–orbit coupling": {"electrons": 0.453, "holes": -0.368}}, "calculated_alignment": "staggered (type II)", "layers": [{"material": "BaSnO₃", "is_an_ordered_model_of_an_alloy": false, "strains_along_the_cell_vectors_in_the_plane_percent": [-2.72, -2.72], "principal_strains_in_the_plane_percent": [-2.72, -2.72], "strain_along_the_growth_percent": 2.09, "mean_bonds_A": {"Sn–O": 2.046}, "mean_B_O_B_angles_degrees": {"in the plane": 171.5, "across the plane": 179.9}, "electronic_permittivity_r2scan": 4.25, "share_of_exact_exchange": 0.235, "orbitals_of_the_edges_r2scan": {"valence": {"O 2p": 0.995}, "conduction": {"O 2s": 0.259, "O 2p": 0.055, "Sn 5s": 0.634, "Ba 5s": 0.008, "Ba 6s": 0.045}}, "gap_eV": {"r²SCAN": 2.093, "HSE06": 3.049, "dielectric-dependent hybrid": 3.625, "that hybrid with spin–orbit coupling": 3.632}, "structure_before_relaxing_A": {"symbols": ["O", "O", "O", "O", "O", "O", "O", "O", "O", "O", "O", "O", "Sn", "Sn", "Sn", "Sn", "Ba", "Ba", "Ba", "Ba"], "cell": [[5.683, 0.0, 0.0], [0.0, 5.683, 0.0], [0.0, 0.0, 8.399927]], "positions": [[1.278675, 1.562825, -0.209994], [4.120175, 1.278675, 0.209994], [1.562825, 4.404325, -0.209994], [4.404325, 4.120175, 0.209994], [0.284156, 0.0, 2.099982], [2.557344, 2.8415, 2.099982], [1.562825, 1.278675, 4.409958], [4.404325, 1.562825, 3.98997], [1.278675, 4.120175, 4.409958], [4.120175, 4.404325, 3.98997], [-0.284156, 0.0, 6.299945], [3.125656, 2.8415, 6.299945], [0.0, 0.0, 0.0], [2.8415, 2.8415, 0.0], [0.0, 0.0, 4.199964], [2.8415, 2.8415, 4.199964], [2.8415, 0.0, 2.099982], [0.0, 2.8415, 2.099982], [2.8415, 0.0, 6.299945], [0.0, 2.8415, 6.299945]]}, "structure_after_relaxing_A": {"symbols": ["O", "O", "O", "O", "O", "O", "O", "O", "O", "O", "O", "O", "Sn", "Sn", "Sn", "Sn", "Ba", "Ba", "Ba", "Ba"], "cell": [[5.683, 0.0, 0.0], [0.0, 5.683, 0.0], [0.0, -0.00079, 8.434666]], "positions": [[1.314702, 1.526013, 8.433425], [4.156202, 1.314697, 0.001241], [1.526798, 4.367513, 8.433425], [4.368298, 4.156197, 0.001241], [0.001908, -0.000198, 2.108667], [2.839592, 2.841302, 2.108667], [1.526798, 1.314302, 4.218574], [4.368298, 1.526408, 4.216092], [1.314702, 4.155802, 4.218574], [4.156202, 4.367908, 4.216092], [5.681092, -0.000593, 6.326], [2.843408, 2.840907, 6.326], [-0.0, 0.0, -0.0], [2.8415, 2.8415, -0.0], [-0.0, -0.000395, 4.217333], [2.8415, 2.841105, 4.217333], [2.841884, -0.000198, 2.108667], [-0.000384, 2.841302, 2.108667], [2.841116, -0.000593, 6.326], [0.000384, 2.840907, 6.326]]}}, {"material": "KTaO₃", "is_an_ordered_model_of_an_alloy": false, "strains_along_the_cell_vectors_in_the_plane_percent": [0.71, 0.71], "principal_strains_in_the_plane_percent": [0.71, 0.71], "strain_along_the_growth_percent": -0.25, "mean_bonds_A": {"Ta–O": 2.003}, "mean_B_O_B_angles_degrees": {"in the plane": 180.0, "across the plane": 180.0}, "electronic_permittivity_r2scan": 4.93, "share_of_exact_exchange": 0.203, "orbitals_of_the_edges_r2scan": {"valence": {"O 2p": 1.0}, "conduction": {"Ta 5d": 1.0}}, "gap_eV": {"r²SCAN": 2.575, "HSE06": 3.524, "dielectric-dependent hybrid": 3.859, "that hybrid with spin–orbit coupling": 3.717}, "structure_before_relaxing_A": {"symbols": ["O", "O", "O", "O", "O", "O", "O", "O", "O", "O", "O", "O", "Ta", "Ta", "Ta", "Ta", "K", "K", "K", "K"], "cell": [[5.683, 0.0, 0.0], [0.0, 5.683, 0.0], [0.0, 0.0, 7.946252]], "positions": [[1.278675, 1.562825, -0.198666], [4.120175, 1.278675, 0.198666], [1.562825, 4.404325, -0.198666], [4.404325, 4.120175, 0.198666], [0.284136, 0.0, 1.986563], [2.557364, 2.8415, 1.986563], [1.278675, 1.562825, 4.171792], [4.120175, 1.278675, 3.77446], [1.562825, 4.404325, 4.171792], [4.404325, 4.120175, 3.77446], [-0.284136, 0.0, 5.959689], [3.125636, 2.8415, 5.959689], [0.0, 0.0, 0.0], [2.8415, 2.8415, 0.0], [0.0, 0.0, 3.973126], [2.8415, 2.8415, 3.973126], [2.8415, 0.0, 1.986563], [0.0, 2.8415, 1.986563], [2.8415, 0.0, 5.959689], [0.0, 2.8415, 5.959689]]}, "structure_after_relaxing_A": {"symbols": ["O", "O", "O", "O", "O", "O", "O", "O", "O", "O", "O", "O", "Ta", "Ta", "Ta", "Ta", "K", "K", "K", "K"], "cell": [[5.683, 0.0, 0.0], [0.0, 5.683, 0.0], [0.0, 0.0, 7.960002]], "positions": [[1.420887, 1.420616, 7.960367], [4.262387, 1.420884, -0.000365], [1.420613, 4.262116, 7.960367], [4.262113, 4.262384, -0.000365], [-6.5e-05, 0.000105, 1.990001], [2.841565, 2.841605, 1.990001], [1.420887, 1.420616, 3.979636], [4.262387, 1.420884, 3.980366], [1.420613, 4.262116, 3.979636], [4.262113, 4.262384, 3.980366], [5.683065, -0.000105, 5.970002], [2.841435, 2.841395, 5.970002], [0.0, 0.0, 0.0], [2.8415, 2.8415, 0.0], [-0.0, 0.0, 3.980001], [2.8415, 2.8415, 3.980001], [2.841745, -0.000433, 1.990001], [-0.000245, 2.841067, 1.990001], [2.841255, 0.000433, 5.970002], [0.000245, 2.841933, 5.970002]]}}], "superlattice": {"thicknesses_A": {"BaSnO₃": 23.2, "KTaO₃": 25.9}, "atoms_held": [1, 3, 6, 8, 11, 14, 17, 20, 23, 26, 29, 31, 34, 36, 39, 42, 45, 48, 51, 53, 56, 59, 63, 66, 70, 73, 76, 79, 82, 85, 89, 92, 95, 98, 102, 105, 108, 111, 115, 118], "structure_before_relaxing_A": {"symbols": ["O", "O", "O", "O", "O", "O", "O", "O", "O", "O", "O", "O", "O", "O", "O", "O", "O", "O", "O", "O", "O", "O", "O", "O", "O", "O", "O", "O", "O", "O", "O", "O", "O", "Sn", "Sn", "Sn", "Sn", "Sn", "Sn", "Sn", "Sn", "Sn", "Sn", "Sn", "Ba", "Ba", "Ba", "Ba", "Ba", "Ba", "Ba", "Ba", "Ba", "Ba", "Ba", "O", "O", "O", "O", "O", "O", "O", "O", "O", "O", "O", "O", "O", "O", "O", "O", "O", "O", "O", "O", "O", "O", "O", "O", "O", "O", "O", "O", "O", "O", "O", "O", "O", "O", "O", "O", "O", "O", "O", "Ta", "Ta", "Ta", "Ta", "Ta", "Ta", "Ta", "Ta", "Ta", "Ta", "Ta", "Ta", "Ta", "K", "K", "K", "K", "K", "K", "K", "K", "K", "K", "K", "K", "K"], "cell": [[5.683, 0.0, 0.0], [0.0, 5.683, 0.0], [0.0, -0.002172, 49.065338]], "positions": [[1.314702, 1.524631, 49.064097], [1.314702, 1.526013, 8.433425], [1.314702, 1.525223, 16.868091], [4.156202, 1.313907, 8.435907], [4.156202, 1.313117, 16.870573], [1.526798, 4.366131, 49.064097], [1.526798, 4.367513, 8.433425], [1.526798, 4.366723, 16.868091], [4.368298, 4.155407, 8.435907], [4.368298, 4.154617, 16.870573], [0.001908, 5.682802, 2.108667], [0.001908, 5.682012, 10.543333], [0.001908, 5.681222, 18.977999], [2.839592, 2.841302, 2.108667], [2.839592, 2.840512, 10.543333], [2.839592, 2.839722, 18.977999], [1.526798, 1.314302, 4.218574], [1.526798, 1.313512, 12.65324], [1.526798, 1.312722, 21.087906], [4.368298, 1.526408, 4.216092], [4.368298, 1.525618, 12.650758], [4.368298, 1.524828, 21.085424], [1.314702, 4.155802, 4.218574], [1.314702, 4.155012, 12.65324], [1.314702, 4.154222, 21.087906], [4.156202, 4.367908, 4.216092], [4.156202, 4.367118, 12.650758], [4.156202, 4.366328, 21.085424], [5.681092, 5.682407, 6.326], [5.681092, 5.681617, 14.760666], [2.843408, 2.840907, 6.326], [2.843408, 2.840117, 14.760666], [2.843408, 2.839327, 23.195332], [-0.0, 0.0, -0.0], [-0.0, 5.68221, 8.434666], [-0.0, 5.68142, 16.869332], [2.8415, 2.84071, 8.434666], [2.8415, 2.83992, 16.869332], [-0.0, 5.682605, 4.217333], [-0.0, 5.681815, 12.651999], [-0.0, 5.681025, 21.086665], [2.8415, 2.841105, 4.217333], [2.8415, 2.840315, 12.651999], [2.8415, 2.839525, 21.086665], [2.841884, 5.682802, 2.108667], [2.841884, 5.682012, 10.543333], [2.841884, 5.681222, 18.977999], [5.682616, 2.841302, 2.108667], [5.682616, 2.840512, 10.543333], [5.682616, 2.839722, 18.977999], [2.841116, 5.682407, 6.326], [2.841116, 5.681617, 14.760666], [0.000384, 2.840907, 6.326], [0.000384, 2.840117, 14.760666], [0.000384, 2.839327, 23.195332], [1.420887, 1.418444, 25.185697], [1.420887, 1.418444, 33.145699], [1.420887, 1.418444, 41.105701], [4.262387, 1.418712, 25.184967], [4.262387, 1.418712, 33.144969], [4.262387, 1.418712, 41.104971], [4.262387, 1.418712, 49.064973], [1.420613, 4.259943, 25.185697], [1.420613, 4.259943, 33.145699], [1.420613, 4.259943, 41.105701], [4.262113, 4.260212, 25.184967], [4.262113, 4.260212, 33.144969], [4.262113, 4.260212, 41.104971], [4.262113, 4.260212, 49.064973], [5.682935, 5.680932, 27.175333], [5.682935, 5.680932, 35.135335], [5.682935, 5.680933, 43.095337], [2.841565, 2.839432, 27.175333], [2.841565, 2.839432, 35.135335], [2.841565, 2.839432, 43.095337], [1.420887, 1.418444, 29.164968], [1.420887, 1.418444, 37.12497], [1.420887, 1.418444, 45.084972], [4.262387, 1.418712, 29.165698], [4.262387, 1.418712, 37.1257], [4.262387, 1.418712, 45.085702], [1.420613, 4.259943, 29.164968], [1.420613, 4.259943, 37.12497], [1.420613, 4.259943, 45.084972], [4.262113, 4.260212, 29.165698], [4.262113, 4.260212, 37.1257], [4.262113, 4.260212, 45.085702], [6.5e-05, 5.680722, 23.195332], [6.5e-05, 5.680722, 31.155334], [6.5e-05, 5.680723, 39.115336], [6.5e-05, 5.680722, 47.075338], [2.841435, 2.839222, 31.155334], [2.841435, 2.839222, 39.115336], [2.841435, 2.839222, 47.075338], [-0.0, 5.680828, 25.185332], [-0.0, 5.680828, 33.145334], [-0.0, 5.680828, 41.105336], [2.8415, 2.839328, 25.185332], [2.8415, 2.839328, 33.145334], [2.8415, 2.839328, 41.105336], [2.8415, 2.8415, -0.0], [-0.0, 5.680828, 29.165333], [-0.0, 5.680828, 37.125335], [-0.0, 5.680828, 45.085337], [2.8415, 2.839328, 29.165333], [2.8415, 2.839328, 37.125335], [2.8415, 2.839327, 45.085337], [2.841745, 5.680394, 27.175333], [2.841745, 5.680394, 35.135335], [2.841745, 5.680394, 43.095337], [5.682755, 2.838894, 27.175333], [5.682755, 2.838894, 35.135335], [5.682755, 2.838894, 43.095337], [2.841255, 5.68126, 23.195332], [2.841255, 5.68126, 31.155334], [2.841255, 5.681261, 39.115336], [2.841255, -0.001739, 47.075338], [0.000245, 2.83976, 31.155334], [0.000245, 2.83976, 39.115336], [0.000245, 2.83976, 47.075338]]}, "structure_after_relaxing_A": {"symbols": ["O", "O", "O", "O", "O", "O", "O", "O", "O", "O", "O", "O", "O", "O", "O", "O", "O", "O", "O", "O", "O", "O", "O", "O", "O", "O", "O", "O", "O", "O", "O", "O", "O", "Sn", "Sn", "Sn", "Sn", "Sn", "Sn", "Sn", "Sn", "Sn", "Sn", "Sn", "Ba", "Ba", "Ba", "Ba", "Ba", "Ba", "Ba", "Ba", "Ba", "Ba", "Ba", "O", "O", "O", "O", "O", "O", "O", "O", "O", "O", "O", "O", "O", "O", "O", "O", "O", "O", "O", "O", "O", "O", "O", "O", "O", "O", "O", "O", "O", "O", "O", "O", "O", "O", "O", "O", "O", "O", "O", "Ta", "Ta", "Ta", "Ta", "Ta", "Ta", "Ta", "Ta", "Ta", "Ta", "Ta", "Ta", "Ta", "K", "K", "K", "K", "K", "K", "K", "K", "K", "K", "K", "K", "K"], "cell": [[5.683, 0.0, 0.0], [0.0, 5.683, 0.0], [0.0, -0.002172, 49.065338]], "positions": [[1.443659, 1.455492, 49.164213], [1.314702, 1.526013, 8.433425], [1.31579, 1.524055, 16.862552], [4.156202, 1.313907, 8.435907], [4.155628, 1.312669, 16.869211], [1.457592, 4.238141, 49.163939], [1.526798, 4.367513, 8.433425], [1.527035, 4.36708, 16.867438], [4.368298, 4.155407, 8.435907], [4.367088, 4.155757, 16.864173], [0.000605, 5.683623, 2.120013], [0.001908, 5.682012, 10.543333], [0.000439, 5.681263, 18.972707], [2.841439, 2.842654, 2.088272], [2.839592, 2.840512, 10.543333], [2.840761, 2.83987, 18.972709], [1.49023, 1.353635, 4.217182], [1.526798, 1.313512, 12.65324], [1.433003, 1.406492, 21.077551], [4.330005, 1.490442, 4.216331], [4.368298, 1.525618, 12.650758], [4.308591, 1.465438, 21.073573], [1.353547, 4.193213, 4.217225], [1.314702, 4.155012, 12.65324], [1.374069, 4.213915, 21.074253], [4.193085, 4.330011, 4.216232], [4.156202, 4.367118, 12.650758], [4.249708, 4.272788, 21.077087], [5.682152, 5.682665, 6.324743], [5.681092, 5.681617, 14.760666], [2.842474, 2.841213, 6.325631], [2.843408, 2.840117, 14.760666], [2.841494, 2.839537, 23.220583], [0.000423, 0.000665, 0.018735], [0.0, 5.68221, 8.434666], [-0.000216, 5.681433, 16.86918], [2.8415, 2.84071, 8.434666], [2.841534, 2.839944, 16.869183], [0.000149, 5.683213, 4.222012], [0.0, 5.681815, 12.651999], [-0.000133, 5.681169, 21.074297], [2.84177, 2.841776, 4.218901], [2.8415, 2.840315, 12.651999], [2.841275, 2.839678, 21.074303], [2.841798, 5.683524, 2.124035], [2.841884, 5.682012, 10.543333], [2.841411, 5.681233, 18.998312], [5.683359, 2.841813, 2.124021], [5.682616, 2.840512, 10.543333], [5.682827, 2.839717, 18.974437], [2.841433, 5.682736, 6.326733], [2.841116, 5.681617, 14.760666], [0.000265, 2.841239, 6.326761], [0.000384, 2.840117, 14.760666], [-0.000242, 2.839601, 23.077396], [1.407919, 1.431546, 25.178232], [1.420887, 1.418444, 33.145699], [1.422183, 1.419911, 41.105018], [4.272378, 1.429006, 25.179022], [4.262387, 1.418712, 33.144969], [4.261273, 1.419934, 41.104914], [4.226313, 1.441626, 49.164408], [1.410444, 4.250072, 25.178904], [1.420613, 4.259943, 33.145699], [1.422201, 4.258959, 41.104981], [4.274905, 4.247556, 25.178272], [4.262113, 4.260212, 33.144969], [4.261203, 4.258985, 41.104872], [4.240159, 4.224214, 49.164088], [5.682913, 5.680999, 27.173951], [5.682935, 5.680932, 35.135335], [5.683289, 5.681083, 43.09365], [2.841465, 2.8395, 27.173968], [2.841565, 2.839432, 35.135335], [2.841934, 2.839705, 43.097083], [1.420983, 1.418408, 29.163057], [1.420887, 1.418444, 37.12497], [1.426074, 1.423145, 45.08459], [4.261965, 1.41849, 29.16325], [4.262387, 1.418712, 37.1257], [4.258182, 1.423427, 45.084778], [1.420895, 4.260398, 29.163096], [1.420613, 4.259943, 37.12497], [1.425353, 4.255885, 45.084509], [4.261879, 4.260493, 29.163211], [4.262113, 4.260212, 37.1257], [4.258528, 4.255965, 45.084693], [-0.000313, 5.681113, 23.220576], [0.000209, 5.680905, 31.152785], [6.5e-05, 5.680723, 39.115336], [0.000896, 5.681122, 47.043898], [2.841224, 2.839407, 31.152882], [2.841435, 2.839222, 39.115336], [2.842103, 2.839855, 47.100571], [-0.000367, 5.681029, 25.176503], [0.0, 5.680828, 33.145334], [0.000134, 5.681075, 41.116931], [2.841164, 2.839513, 25.176501], [2.8415, 2.839328, 33.145334], [2.841673, 2.839581, 41.100607], [2.841834, 2.842424, -0.00753], [-4e-05, 5.680955, 29.165737], [0.0, 5.680828, 37.125335], [0.001136, 5.678035, 45.108881], [2.841425, 2.839456, 29.165729], [2.8415, 2.839328, 37.125335], [2.842609, 2.836769, 45.069378], [2.841359, 5.680992, 27.179445], [2.841745, 5.680394, 35.135335], [2.841931, 5.680233, 43.096649], [5.682855, 2.8395, 27.195794], [5.682755, 2.838894, 35.135335], [5.683579, 2.838886, 43.096665], [2.841253, 5.681083, 23.085401], [2.841472, 5.680896, 31.157385], [2.841255, 5.681261, 39.115336], [2.842224, -0.002741, 47.081063], [-1e-05, 2.839393, 31.157991], [0.000245, 2.83976, 39.115336], [0.001124, 2.838864, 47.081054]]}}, "run_times": ["r²SCAN relaxation of a strained layer in the DFT code, 4 runs (20 atoms): 24 to 52 s each on 16 vCPUs (AMD EPYC, Intel Xeon).", "r²SCAN bands and permittivity of a strained layer in the DFT code, 2 runs (20 atoms): 42 to 74 s each on 16 vCPUs (AMD EPYC).", "r²SCAN, HSE06, dielectric-dependent hybrid and spin–orbit levels of a strained layer in the DFT code, 2 runs (20 atoms): 84 to 117 s each on 16 vCPUs (AMD EPYC).", "r²SCAN relaxation of the superlattice (120 atoms): 311 s on 16 vCPUs (Intel Xeon)."]}